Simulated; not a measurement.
{"formula": "Li2O", "space_group": "Pnma", "property": "Raman spectrum", "method": {"name": "harmonic modes at Γ, from force constants, Born charges and Raman tensors by perturbation theory in r²SCAN, with Placzek's formula for a powder's areas at 532 nm and 300 K, off resonance", "program": "The DFT code, with our own scripts for the modes, their symmetries and their areas", "known_error": "In our tests on 40 insulators, half of 110 measured Raman lines were met within 1.4%, and nine in ten within 7%; the line of largest area was the one that is measured strongest in 8 of 10 crystals (whose spectra we took from memory), and no efficiency was set against a measured one."}, "notes": ["Strongest means of largest area. Widths aren't calculated, and a narrow line may stand taller.", "Only a few kinds of bond are examined in naming a mode's motion, so it may also stretch others.", "The remaining notes are on the crystal's structure and ground state.", "The gap in r²SCAN is typically 20 to 30% too narrow, by our tests."], "caution": "Some of these results are doubtful; see the notes after them.", "structure": {"cell": {"a": 5.054, "b": 3.089, "c": 5.813}, "sites": [["Li", "4c", 0.011, 0.25, 0.159], ["Li", "4c", 0.141, 0.25, 0.5799], ["O", "4c", 0.2541, 0.25, 0.9005]], "relaxed_in": "r²SCAN", "starting_structure": "a calculated one from the Materials Cloud three-dimensional crystals database, as copied in the data set Massive Atomic Diversity"}, "values": {"lines_allowed_by_symmetry": 18, "strongest_line_cm-1": 405, "strongest_line_percent_of_area": 15, "strongest_line_efficiency_1e-9_per_cm_per_sr": 7.2, "total_efficiency_1e-9_per_cm_per_sr": 50, "lines": [{"frequency_cm-1": 206, "symmetry": "Ag", "area_percent_of_strongest": 84, "kinetic_energy_and_motion": "Li 58%, O 42%"}, {"frequency_cm-1": 259, "symmetry": "B3g", "area_percent_of_strongest": 11, "kinetic_energy_and_motion": "O 90%"}, {"frequency_cm-1": 263, "symmetry": "B1g", "area_percent_of_strongest": 85, "kinetic_energy_and_motion": "Li 55%, O 45%"}, {"frequency_cm-1": 316, "symmetry": "B2g", "area_percent_of_strongest": "<1", "kinetic_energy_and_motion": "Li 95%"}, {"frequency_cm-1": 361, "symmetry": "Ag", "area_percent_of_strongest": 8, "kinetic_energy_and_motion": "O 57%, Li 43%"}, {"frequency_cm-1": 380, "symmetry": "B3g", "area_percent_of_strongest": "<1", "kinetic_energy_and_motion": "Li 96%"}, {"frequency_cm-1": 382, "symmetry": "B1g", "area_percent_of_strongest": 21, "kinetic_energy_and_motion": "O 55%, Li 45%"}, {"frequency_cm-1": 388, "symmetry": "Ag", "area_percent_of_strongest": 77, "kinetic_energy_and_motion": "Li 80%, O 20%"}, {"frequency_cm-1": 405, "symmetry": "Ag", "area_percent_of_strongest": 100, "kinetic_energy_and_motion": "O 66%, Li 34%"}, {"frequency_cm-1": 419, "symmetry": "B2g", "area_percent_of_strongest": 37, "kinetic_energy_and_motion": "O 66%, Li 34%"}, {"frequency_cm-1": 453, "symmetry": "B2g", "area_percent_of_strongest": 1, "kinetic_energy_and_motion": "O 77%, Li 23%"}, {"frequency_cm-1": 543, "symmetry": "Ag", "area_percent_of_strongest": 51, "kinetic_energy_and_motion": "Li 88%; stretches Li–O"}, {"frequency_cm-1": 565, "symmetry": "B2g", "area_percent_of_strongest": 2, "kinetic_energy_and_motion": "Li 73%, O 27%"}, {"frequency_cm-1": 571, "symmetry": "B3g", "area_percent_of_strongest": 62, "kinetic_energy_and_motion": "Li 94%; stretches Li–O"}, {"frequency_cm-1": 581, "symmetry": "B2g", "area_percent_of_strongest": 84, "kinetic_energy_and_motion": "Li 84%, O 16%"}, {"frequency_cm-1": 605, "symmetry": "B1g", "area_percent_of_strongest": "<1", "kinetic_energy_and_motion": "Li 100%"}, {"frequency_cm-1": 622, "symmetry": "Ag", "area_percent_of_strongest": 65, "kinetic_energy_and_motion": "Li 97%"}, {"frequency_cm-1": 665, "symmetry": "B2g", "area_percent_of_strongest": "<1", "kinetic_energy_and_motion": "Li 90%"}], "optical_modes_by_where_symmetry_allows_them": {"Raman": "6Ag + 3B1g + 6B2g + 3B3g", "infrared": "5B1u + 2B2u + 5B3u", "neither Raman nor infrared": "3Au"}, "mean_electronic_permittivity": 2.87}, "measured": ["Measured on Li2O (Fm-3m): electronic permittivity 2.68 (infrared reflectivity)."], "ground_state": {"method": "r²SCAN", "program": "dft", "energy_above_hull_meV_per_atom": 89, "magnetic_order": "none"}, "notes_on_the_results": {"notes": ["The line at 263 cm⁻¹ is 85% as strong as the strongest, so a small error could make them change places.", "In the vibration at 405 cm⁻¹, with the largest move of an atom taken as 0.1 Å, the first-order changes of length include −0.05 to +0.18 Å for Li–O (1.94 to 2.07 Å long, and changing most at 1.96).", "For the three strongest lines, the sites with at least 15% of the kinetic energy are: O (66%) and Li2 (26%) in the Ag line at 405 cm⁻¹; O (45%) and Li1 (44%) in the B1g line at 263 cm⁻¹; Li1 (51%) and O (42%) in the Ag line at 206 cm⁻¹. An element's sites are numbered in the structure's order.", "A separate calculation of its harmonic spectrum, by frozen waves, found no imaginary mode at its own wavevectors.", "The remaining notes are on the crystal's structure and ground state.", "The crystal lies 89 meV per atom above another structure of this formula, a measured one (COD 4121514) in space group Fm-3m."]}, "run_times": {"this_property": ["r²SCAN DFPT Γ-point phonons, permittivity and Born charges with their ground state (12 atoms, 108 k-points, further k-points of its own for the field's response): 8 s on 16 vCPUs (AMD EPYC).", "r²SCAN DFPT Raman tensors and χ⁽²⁾ with their ground state (12 atoms, 45 k-points, 112-point k-mesh for the density and further k-points of its own for the field's response): 17 s on 16 vCPUs (AMD EPYC).", "Together these used 6.7 vCPU-minutes."]}}